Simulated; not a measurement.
{"formula": "La12Ru2Pt5", "space_group": "C2/m", "property": "Mössbauer parameters", "of": {"nucleus": "99Ru"}, "method": {"name": "r²SCAN", "program": "dft", "known_error": "In our tests its isomer shifts missed 11 measured ones by 0.06 mm/s on average, of a range of 1.9."}, "notes": ["The parameters are for atoms at rest. Velocities are for the γ ray of 89.4 keV. The coupling is eQVzz, for the excited level's tabulated quadrupole moment Q of +231 mb (Stone, IAEA, INDC(NDS)-0833, 2021).", "The hyperfine field rests on the calculated magnetic order, leaves out its orbital and dipolar parts, which can be as large, and isn't given as a value. In our tests on two oxides, with parallel spins, it was 0.9 and 2.9 times the measured one.", "The isomer shift is against Ru metal, from the density at the nucleus by a straight line that is fitted to the measured shifts of 11 sites. Four of those are complex ions, which we calculated in salts of our own choice. We haven't compared this nucleus's calculated couplings with measured ones.", "Spin–orbit coupling is left out, which can move the gradients at and beside Pt. In our tests it moved some heavy elements' by next to nothing, and Bi's in Bi₂Se₃ by over half.", "The gradients are those of the magnetic state, whose order, uneven filling of the orbitals or slight distortion can give a site a gradient or an asymmetry that the structure's symmetry forbids."], "caution": "The crystal's structure or ground state is in some doubt; see the notes after the results.", "values": {"sites": {"Ru": {"isomer_shift_mm_per_s": 0.31, "quadrupole_coupling_mm_per_s": -0.59, "Vzz_1e21_V_per_m2": -7.66, "asymmetry": 0.7, "Vzz_axis": "along b", "contact_hyperfine_field_T": null}}}, "structure": {"cell": {"a": 16.718, "b": 7.675, "c": 9.519, "beta": 106.26}, "sites": [["La", "4i", 0.0094, 0, 0.8045], ["La", "4i", 0.4977, 0, 0.2397], ["La", "8j", 0.1545, 0.2456, 0.57], ["La", "8j", 0.1697, 0.2666, 0.0922], ["Ru", "4g", 0, 0.2858, 0], ["Pt", "2c", 0, 0, 0.5], ["Pt", "4i", 0.3026, 0, 0.6408], ["Pt", "4i", 0.3105, 0, 0.1686]], "relaxed_in": "r²SCAN", "starting_structure": "a calculated one from the Alexandria database"}, "ground_state": {"method": "r²SCAN", "program": "dft", "energy_above_hull_meV_per_atom": 48, "magnetic_order": "ferromagnetic", "kind_of_order_is_decided_in_this_method": false}, "notes_on_the_results": {"notes": ["At Ru the calculation gives a contact hyperfine field of +0.2 T, counted as positive along the crystal's net spin moment.", "By Löwdin's projections, Ru's d orbitals hold 7.53 electrons, and dxy + dx²−y² − (dxz + dyz)/2 − dz² is 0.00, with z along the axis of Vzz. These counts move charge from anions to cations, so they compare only between sites with like neighbours, and to about 0.03 electron. A positive imbalance makes Vzz more positive, but uneven p orbitals, which aren't counted, often outweigh it.", "The remaining notes are on the crystal's structure and ground state.", "The magnetic order is undecided, since a rougher run with opposed spins, which are slight within the atomic spheres, ended near or below parallel spins and wasn't followed up. DFT often gives a metal weak moments that the real one lacks, so this one's may not be real."]}, "run_times": {"this_property": ["r²SCAN single point with electric field gradients, 2 runs (19 atoms, spin-polarised): 5.3 min (192 k-points) and 8.1 min (360 k-points) on 16 vCPUs (Intel Xeon).", "r²SCAN single point (19 atoms, 192 k-points, spin-polarised): 4.3 min on 16 vCPUs (Intel Xeon).", "Together these used 4.7 vCPU-hours."]}}